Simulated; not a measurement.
{"material": "amorphous SiO₂/largely crystalline HfO₂ with an oxide layer of 75% Gd and 25% Th", "family": "dipole layers between amorphous silica and largely crystalline hafnia", "design": {"dopant": "Gd", "codopant": "Th", "share": 25}, "added_cations_1e14_per_cm2": {"Gd": 5.44, "Th": 1.81}, "method": "Learned potentials made this structure. NEP89 quenched the two films, and PET-MAD relaxed them, and then, with every mass set to 25 u, melted the middle of the stack at 5000 K, held it at 3200 K for 4.5 ps, cooled it to 1400 K in 9 ps and then to 100 K, and relaxed it. r²SCAN in VASP at 420 eV (PAW, Γ point, dipole correction) then relaxed it for up to 12 steps, towards 0.12 eV/Å. Atoms tagged 0 stayed where the potentials put them, and those tagged 2 moved as one body. A threshold shift is the vacuum step of a blank, which is the same stack with a layer of HfO₂, less this stack's. The learned potential is poor for open 4f shells, so it melted Y in place of Gd, and only the DFT relaxation tells the two apart. There Gd is trivalent, with its 4f electrons held in the core, so their levels are left out of the gap. Our DFT code has no PAW file of Eu, Gd or Yb with 4f in the core, so VASP calculated these cells. The undoped ones are our DFT code's.", "check_against_measurements": "This method missed its check: for six elements, differences between mean shifts were 0.32 V off, where 0.25 was allowed and predicting no change gives 0.44. That supports a large change's direction, and not its size. The other quantities are unchecked. Measured with Gd alone, in other stacks: about −0.35 V from a cap of unknown dose, though +0.11 V without the gate's silicon overlayer (Caraveo-Frescas et al., Applied Physics Letters, 2012). No measured shift was compared for Th.", "limits": "There is no silicon channel, gate metal or fixed charge, and the layer was put at the interface by hand. The potentials have no explicit long-range electrostatics. PET-MAD's energies favour large dipoles more than r²SCAN's do, so it probably exaggerates differences between layers. The slab's free faces can set its gap. The melt's height is fixed by an assumed volume for each oxide, which the added thickness mostly repeats.", "note": "This is one small glass. Its step scatters from glass to glass by 0.6 to 1.2 V, depending on the layer, so only the mean of many is a prediction. A state's shares are of its weight inside VASP's PAW spheres, and another division would give other shares.", "zero_of_the_shifts": "The blank only adds HfO₂ to HfO₂, which should shift nothing, yet its vacuum step lies 0.26 ± 0.05 V from that of the stack with no layer, for an unknown cause. So the zero of these shifts is unsure by about that much, and those from the blank were mostly more negative than the measured ones.", "threshold_shift_of_all_cells_V": {"mean": -0.355, "standard_error": 0.073, "cells": 128, "mean_from_the_stack_with_no_layer": -0.09}, "r2SCAN": {"vacuum_step_hafnia_less_silica_eV": -1.589, "slab_gap_eV": 3.92, "highest_filled_state_shares": {"O": 0.93, "Si": 0.0, "Hf": 0.04, "Gd": 0.03, "Th": 0.0}, "lowest_empty_state_shares": {"O": 0.19, "Si": 0.0, "Hf": 0.56, "Gd": 0.0, "Th": 0.25}, "threshold_shift_V": 0.582, "largest_force_left_eV_per_angstrom": 0.221, "dopants": {"Gd": {"effective_coordination_number": 4.88, "oxygen_bond_angstrom": 2.265, "share_of_its_oxygens_on_Si": 0.64, "share_of_its_oxygens_on_Hf": 0.48}, "Th": {"effective_coordination_number": 3.89, "oxygen_bond_angstrom": 2.239, "share_of_its_oxygens_on_Si": 0.11, "share_of_its_oxygens_on_Hf": 0.67}}, "Si_O_Si_bridges": 40, "oxygens_on_one_Si": 16, "O_O_bonds": 0}, "structure_from_the_learned_potentials": {"cell_angstrom": [10.5, 10.5, 29.0], "elements": "O Si O Si O O O O O O Si O Si O O O O Si O Si O O O Si O O Si O O O O Si Si Si O O Si O Si O O O O O O O Si Si Si O Si O Si Si O Si O O O O Si O Si Si O O O O O O Si O O Hf O O Hf Hf Hf Hf O Hf O O Hf O Hf Hf Hf Hf O Hf O O O Hf O O Hf Hf O O O O O O O O O O O Hf Hf O O O O O Hf O Hf Hf O Hf Hf O O O Hf O O O O O O O Hf O O O O O O O Gd O O O O Th O O Gd Gd Gd O O O O Gd O O O Gd Th", "tags": "011100111010010010100100011001100000111000110001110100000111101111111011211212222112122221111221122112222122121211212221211211122221121111121211111111111111111111111", "positions_angstrom": [[3.092, 1.121, 7.48], [10.01, 9.553, 10.64], [5.442, 6.06, 9.438], [4.726, 1.29, 14.515], [2.183, 6.984, 5.689], [3.866, 6.94, 7.73], [1.491, 2.217, 9.436], [10.02, 8.451, 9.448], [0.918, 2.178, 11.96], [9.058, 6.115, 8.398], [2.338, 9.521, 10.858], [5.565, 9.463, 7.322], [1.804, 0.98, 8.446], [2.766, 8.017, 10.468], [3.583, 2.873, 5.666], [0.832, 9.074, 6.327], [9.637, 3.164, 10.184], [8.568, 6.41, 6.888], [2.048, 10.208, 9.423], [7.041, 9.083, 7.883], [3.903, 4.361, 7.963], [0.074, 6.038, 10.457], [1.005, 6.893, 8.001], [4.42, 4.039, 6.449], [9.868, 6.897, 5.998], [4.235, 1.969, 15.911], [7.813, 3.541, 14.333], [9.535, 0.22, 5.319], [8.294, 2.97, 7.949], [4.998, 2.288, 13.287], [3.392, 10.106, 11.864], [8.001, 0.454, 5.852], [0.483, 0.132, 6.054], [3.167, 1.306, 5.875], [6.786, 10.088, 5.114], [8.024, 4.979, 6.265], [2.941, 6.7, 11.385], [7.061, 6.977, 11.359], [6.403, 5.527, 10.624], [7.524, 7.674, 7.13], [7.779, 2.079, 5.673], [0.487, 0.898, 7.501], [7.015, 8.901, 9.466], [9.637, 6.972, 12.791], [7.997, 10.326, 7.381], [5.934, 3.531, 6.656], [3.774, 6.914, 6.085], [8.126, 3.183, 9.574], [1.216, 3.322, 13.092], [6.24, 9.474, 11.96], [7.532, 3.424, 6.597], [0.12, 4.5, 12.714], [3.947, 5.738, 8.836], [5.308, 9.598, 5.725], [4.627, 8.132, 5.373], [0.841, 7.464, 6.477], [4.285, 0.281, 5.307], [8.505, 9.47, 14.574], [8.662, 9.219, 11.495], [10.008, 0.617, 10.272], [0.258, 2.074, 10.493], [4.343, 5.45, 5.621], [10.31, 6.864, 9.112], [7.207, 8.597, 11.019], [7.59, 4.67, 9.963], [1.648, 6.605, 12.392], [4.135, 6.851, 12.471], [3.023, 5.589, 10.178], [7.028, 4.92, 13.949], [1.712, 0.873, 5.242], [0.178, 5.97, 12.073], [5.639, 4.634, 11.674], [3.653, 3.076, 21.879], [2.589, 0.529, 16.262], [8.168, 2.556, 13.121], [8.853, 8.322, 23.834], [7.393, 0.066, 15.986], [10.15, 3.071, 23.462], [2.239, 8.323, 22.361], [4.902, 3.071, 23.463], [6.374, 10.071, 22.072], [10.178, 0.694, 18.298], [1.276, 1.74, 17.284], [8.902, 6.57, 21.876], [6.692, 10.109, 19.022], [8.853, 1.324, 23.834], [10.15, 6.57, 23.462], [10.151, 10.07, 23.463], [7.487, 1.321, 22.358], [1.546, 3.377, 18.84], [0.893, 2.579, 14.533], [4.478, 2.563, 19.982], [6.149, 3.122, 19.161], [8.902, 10.07, 21.876], [3.604, 8.324, 23.837], [8.146, 3.088, 19.613], [1.194, 9.73, 15.694], [3.604, 4.828, 23.838], [2.238, 4.824, 22.362], [3.406, 6.576, 19.534], [9.323, 7.083, 15.442], [0.794, 4.821, 23.884], [3.604, 1.324, 23.836], [8.854, 4.823, 23.834], [1.125, 6.573, 22.073], [3.585, 6.84, 17.588], [8.904, 3.072, 21.875], [6.047, 8.32, 23.882], [8.436, 3.634, 17.736], [6.375, 3.071, 22.073], [0.817, 9.363, 11.631], [4.901, 10.07, 23.463], [5.315, 6.94, 16.622], [0.982, 9.974, 19.066], [6.046, 1.321, 23.884], [6.776, 1.055, 17.62], [1.124, 3.072, 22.074], [1.125, 10.073, 22.074], [7.488, 4.821, 22.358], [7.61, 1.203, 20.231], [2.237, 1.323, 22.362], [6.478, 6.551, 19.72], [6.58, 9.094, 17.138], [7.487, 8.322, 22.359], [3.091, 10.044, 19.621], [2.667, 3.962, 13.167], [6.97, 2.625, 15.388], [3.653, 10.072, 21.878], [4.901, 6.57, 23.462], [6.374, 6.571, 22.071], [3.653, 6.574, 21.878], [8.826, 9.812, 18.68], [9.11, 4.16, 15.163], [0.796, 8.322, 23.886], [7.701, 4.957, 20.283], [9.318, 1.053, 16.435], [10.257, 2.848, 16.099], [2.503, 1.462, 20.192], [2.114, 4.893, 20.07], [0.796, 1.321, 23.886], [6.881, 6.268, 17.752], [6.046, 4.82, 23.884], [7.569, 8.272, 20.234], [4.911, 5.34, 19.85], [4.589, 8.948, 13.279], [5.0, 8.046, 19.551], [2.27, 8.21, 20.254], [10.001, 6.857, 18.662], [0.581, 4.273, 17.333], [10.458, 8.665, 14.314], [3.53, 0.134, 14.459], [5.719, 7.638, 14.76], [6.718, 1.395, 12.124], [7.681, 6.935, 13.895], [5.747, 3.292, 17.026], [4.942, 0.599, 19.696], [3.521, 3.133, 18.374], [6.014, 0.25, 14.484], [3.415, 10.055, 17.679], [4.648, 4.649, 13.531], [10.23, 2.383, 19.366], [5.066, 5.122, 15.885], [7.19, 2.047, 10.211], [9.105, 5.691, 17.13], [10.013, 8.332, 20.052]]}, "structure_after_r2SCAN": {"cell_angstrom": [10.5, 10.5, 29.0], "elements": "O Si O Si O O O O O O Si O Si O O O O Si O Si O O O Si O O Si O O O O Si Si Si O O Si O Si O O O O O O O Si Si Si O Si O Si Si O Si O O O O Si O Si Si O O O O O O Si O O Hf O O Hf Hf Hf Hf O Hf O O Hf O Hf Hf Hf Hf O Hf O O O Hf O O Hf Hf O O O O O O O O O O O Hf Hf O O O O O Hf O Hf Hf O Hf Hf O O O Hf O O O O O O O Hf O O O O O O O Gd O O O O Th O O Gd Gd Gd O O O O Gd O O O Gd Th", "tags": "011100111010010010100100011001100000111000110001110100000111101111111011211212222112122221111221122112222122121211212221211211122221121111121211111111111111111111111", "positions_angstrom": [[3.092, 1.121, 7.48], [10.041, 9.5, 10.66], [5.425, 6.043, 9.469], [4.585, 1.134, 14.501], [2.183, 6.984, 5.689], [3.866, 6.94, 7.73], [1.462, 2.189, 9.461], [10.05, 8.395, 9.482], [0.85, 2.052, 11.971], [9.058, 6.115, 8.398], [2.377, 9.522, 10.839], [5.565, 9.463, 7.322], [1.804, 0.98, 8.446], [2.746, 7.99, 10.493], [3.583, 2.873, 5.666], [0.832, 9.074, 6.327], [9.578, 3.088, 10.212], [8.568, 6.41, 6.888], [2.063, 10.188, 9.398], [7.041, 9.083, 7.883], [3.903, 4.361, 7.963], [0.075, 5.938, 10.429], [1.005, 6.893, 8.001], [4.42, 4.039, 6.449], [9.868, 6.897, 5.998], [4.209, 1.708, 15.972], [7.757, 3.185, 14.335], [9.535, 0.22, 5.319], [8.294, 2.97, 7.949], [4.873, 2.232, 13.367], [3.491, 10.112, 11.777], [8.001, 0.454, 5.852], [0.483, 0.132, 6.054], [3.167, 1.306, 5.875], [6.786, 10.088, 5.114], [8.024, 4.979, 6.265], [2.885, 6.648, 11.376], [7.075, 6.934, 11.343], [6.404, 5.5, 10.632], [7.524, 7.674, 7.13], [7.779, 2.079, 5.673], [0.487, 0.898, 7.501], [7.067, 8.887, 9.469], [9.555, 6.816, 12.755], [7.997, 10.326, 7.381], [5.934, 3.531, 6.656], [3.774, 6.914, 6.085], [8.088, 3.149, 9.564], [1.166, 3.207, 13.084], [6.244, 9.417, 11.917], [7.532, 3.424, 6.597], [0.076, 4.391, 12.689], [3.947, 5.738, 8.836], [5.308, 9.598, 5.725], [4.627, 8.132, 5.373], [0.841, 7.464, 6.477], [4.285, 0.281, 5.307], [8.378, 9.369, 14.595], [8.713, 9.122, 11.532], [9.983, 0.544, 10.239], [0.209, 2.003, 10.492], [4.343, 5.45, 5.621], [10.323, 6.819, 9.114], [7.253, 8.55, 11.022], [7.577, 4.645, 9.954], [1.588, 6.54, 12.376], [4.069, 6.763, 12.472], [2.993, 5.563, 10.154], [6.899, 4.547, 14.12], [1.712, 0.873, 5.242], [0.142, 5.858, 12.045], [5.702, 4.668, 11.772], [3.648, 2.758, 21.805], [2.528, 0.26, 16.24], [8.019, 2.278, 13.046], [8.849, 8.005, 23.759], [7.313, 0.042, 15.894], [10.146, 2.754, 23.388], [2.234, 8.006, 22.287], [4.898, 2.754, 23.389], [6.369, 9.754, 21.997], [10.174, 0.355, 18.12], [1.282, 1.504, 17.237], [8.898, 6.253, 21.802], [6.731, 9.856, 18.949], [8.848, 1.007, 23.759], [10.146, 6.253, 23.387], [10.147, 9.753, 23.388], [7.483, 1.004, 22.284], [1.506, 3.06, 18.822], [0.892, 2.48, 14.532], [4.437, 2.226, 19.917], [6.093, 2.817, 19.115], [8.898, 9.753, 21.802], [3.6, 8.007, 23.763], [8.078, 2.752, 19.491], [1.039, 9.532, 15.78], [3.599, 4.511, 23.764], [2.233, 4.507, 22.288], [3.364, 6.266, 19.451], [9.198, 6.907, 15.38], [0.79, 4.504, 23.81], [3.599, 1.007, 23.762], [8.849, 4.506, 23.76], [1.121, 6.256, 21.999], [3.472, 6.631, 17.533], [8.899, 2.754, 21.801], [6.042, 8.003, 23.808], [8.354, 3.438, 17.646], [6.371, 2.754, 21.999], [0.866, 9.363, 11.632], [4.897, 9.753, 23.389], [5.258, 6.841, 16.673], [0.987, 9.714, 19.01], [6.042, 1.004, 23.81], [7.044, 0.87, 17.706], [1.12, 2.754, 22.0], [1.12, 9.756, 21.999], [7.484, 4.504, 22.284], [7.584, 0.901, 20.223], [2.233, 1.006, 22.288], [6.454, 6.254, 19.683], [6.437, 9.002, 17.064], [7.483, 8.005, 22.284], [3.08, 9.727, 19.54], [2.6, 3.884, 13.106], [7.0, 2.198, 15.415], [3.648, 9.755, 21.804], [4.897, 6.253, 23.388], [6.369, 6.254, 21.997], [3.649, 6.257, 21.804], [8.857, 9.49, 18.601], [9.076, 3.852, 15.077], [0.791, 8.004, 23.812], [7.665, 4.622, 20.204], [9.335, 0.849, 16.304], [10.247, 2.653, 16.1], [2.494, 1.146, 20.133], [2.097, 4.574, 20.034], [0.791, 1.004, 23.812], [6.872, 6.12, 17.71], [6.042, 4.503, 23.81], [7.544, 7.98, 20.17], [4.886, 5.048, 19.71], [4.6, 8.841, 13.259], [4.972, 7.691, 19.438], [2.268, 7.91, 20.192], [10.083, 6.587, 18.638], [0.561, 4.03, 17.362], [10.289, 8.536, 14.287], [3.361, 0.002, 14.39], [5.642, 7.377, 14.745], [6.436, 1.321, 11.975], [7.579, 6.565, 13.87], [5.709, 3.169, 16.996], [4.925, 0.279, 19.572], [3.475, 2.862, 18.352], [5.843, 0.062, 14.426], [3.369, 9.742, 17.603], [4.549, 4.622, 13.605], [10.144, 2.037, 19.192], [4.986, 5.003, 15.961], [7.087, 2.034, 10.122], [9.082, 5.503, 17.11], [10.034, 8.086, 20.005]]}, "run_times": ["melt and quench of 2 cells with the learned potential PET-MAD, 64 runs (165 atoms): 2,091 to 6,829 s each on 4 vCPUs (AMD EPYC, Intel Xeon).", "r²SCAN relaxation in VASP, 128 runs (165 atoms): 1,042 to 4,880 s each on 16 vCPUs (AMD EPYC, Intel Xeon).", "HSE06 single point in VASP, 4 runs (165 atoms): 1,781 to 2,546 s each on 16 vCPUs (AMD EPYC)."]}